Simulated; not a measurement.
{"formula": "Zr2V3Mn", "space_group": "R-3m", "property": "magnetic ground state among collinear orders", "method": {"name": "r²SCAN", "program": "dft", "known_error": "On metals of V to Ni other than oxides and halides in our tests, it told rightly whether a magnet has a net moment or is an antiferromagnet in 82 of 96, made strong magnets' net moments 14% too large on average, and gave moments to 13 of 22 that have no magnetic order. Its competing phases and elements may have used any of our builds. Put on one zero, their energies agreed within 0.13 meV per atom in nine of ten, but about one magnetic run in fifty ended in another state."}, "notes": ["The moments are spins alone, and a site's is that within a sphere whose radius is about 0.4 of its atom's shortest bond.", "Moments that are too large can reverse the polarisation's sign, as they do in iron.", "In our tests r²SCAN made most magnetic metals' net moments too large, a few by over half. A weak moment can be several times too large, and even a large one may not be real."], "caution": "Some of these results are doubtful; see the notes after them.", "values": {"magnetic_order": "ferrimagnetic", "kind_of_order_is_decided_in_this_method": true, "net_moment_μB_per_formula_unit": 1.71, "magnetisation_T": 0.2, "site_moments_μB": {"Zr": 0.08, "V": 1.1, "Mn": -2.73}, "spin_polarisation_at_fermi_level_percent": -53, "list_of_orders": [{"order": "the ground state's order (spins opposed in all of the Mn–V pairs at 2.58 Å, all at 4.53 Å and none of the Mn–Mn pairs at 5.17 Å)", "energy_meV_per_magnetic_atom": 0}, {"order": "spins opposed in all of the Mn–V pairs at 2.58 Å, half at 4.53 Å and 1/3 of the Mn–Mn pairs at 5.17 Å (1.1 μB on only 2/3 of the V)", "energy_meV_per_magnetic_atom": 50}, {"order": "spins opposed in all of the Mn–Mn pairs at 5.17 Å (no moment on V and 2.2 μB on Mn)", "energy_meV_per_magnetic_atom": 93}]}, "structure": {"cell": {"a": 5.261, "c": 12.534}, "sites": [["Zr", "6c", 0, 0, 0.3749], ["V", "9d", 0.5, 0, 0.5], ["Mn", "3a", 0, 0, 0]], "relaxed_in": "r²SCAN", "starting_structure": "a calculated one from the Alexandria database"}, "ground_state": {"method": "r²SCAN", "program": "dft", "energy_above_hull_meV_per_atom": 13}, "notes_on_the_results": {"notes": ["By their coarse meshes of k-points, the list's energies can be several meV off.", "The polarisation is averaged over about 0.1 eV, and is negative since it favours the minority spin.", "Spins are opposed in all of the Mn–V pairs at 2.58 Å and in none of the V–V pairs at 2.63 Å.", "This is the lowest state found from 22 collinear starts. The list's distances and energies, per V or Mn atom, are from rougher runs with fewer k-points, on one structure close to the final one. With the two compared states relaxed and with the full k-points, this state lies 66 meV per V or Mn atom below the state without moments."]}}